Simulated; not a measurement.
{"formula": "Li2Fe2Mo3O12", "space_group": "Pbcn", "property": "magnetic ordering temperature, exchange couplings and magnons", "method": {"name": "r²SCAN+U (U = 2.5 eV on Fe and 2.7 eV on Mo) fit to collinear orders' energies, with a classical Monte Carlo", "program": "The DFT code and UppASD 6.0.2", "known_error": "On oxides and fluorides with a U it was mostly too low, and came within a quarter of the measured ordering temperature for 7 of 9 in our first test but only 1 of 11 in a second, where it gave 0.1 to 2 times the measured one, and it was far too high for a ferromagnetic iodide."}, "notes": ["These values belong to the calculated collinear order, which may well not be the real one, and another order would have others.", "The couplings are from the energies of collinear orders, with the relaxed crystal held. 19 runs were made, in cells of up to 152 atoms. The k-meshes have 4 to 9 points.", "The model leaves out anisotropy, which can hold a collinear order against a small gain.", "The Curie–Weiss temperature is much rougher than an ordering temperature, and can have the wrong sign where couplings compete.", "A coupling's neighbours are the number of such pairs that an atom of its first site has, on average.", "With the same couplings, quantum spins S would have mean-field and Curie–Weiss temperatures (S + 1)/S times as large as these classical ones.", "With a U the couplings and magnons may still be too strong. Classical spins order too low, which can hide that in the temperature.", "The remaining notes are on the crystal's structure and ground state.", "In our tests on oxides, the gap in r²SCAN with a U missed measured ones by 0.5 eV on average, and was about as often too wide as too narrow.", "r²SCAN+U can choose the wrong magnetic order, or give one to a crystal that really has none."], "caution": "Some of these results are doubtful; see the notes after them.", "values": {"neel_temperature_K": null, "mean_field_temperature_K": null, "curie_weiss_temperature_K": -11, "model_keeps_the_order": false, "magnon_bandwidth_meV": null, "mean_spins_with_what_they_induce_μB": {"Fe": 4.0}, "chief_couplings": [{"pair": "Fe–Fe", "distance_Å": 5.11, "neighbours": 1, "spins": "opposed", "J_meV": -1.51}, {"pair": "Fe–Fe", "distance_Å": 5.7, "neighbours": 2, "spins": "parallel", "J_meV": 0.17}, {"pair": "Fe–Fe", "distance_Å": 5.73, "neighbours": 1, "spins": "parallel", "J_meV": -0.63}, {"pair": "Fe–Fe", "distance_Å": 5.76, "neighbours": 2, "spins": "opposed", "J_meV": -0.13}, {"pair": "Fe–Fe", "distance_Å": 5.82, "neighbours": 1, "spins": "parallel", "J_meV": 0.15}, {"pair": "Fe–Fe", "distance_Å": 6.26, "neighbours": 1, "spins": "opposed", "J_meV": 0.15}, {"pair": "Fe–Fe", "distance_Å": 6.49, "neighbours": 2, "spins": "opposed", "J_meV": -0.4}, {"pair": "Fe–Fe", "distance_Å": 6.63, "neighbours": 2, "spins": "opposed", "J_meV": -0.01}, {"pair": "Fe–Fe", "distance_Å": 6.71, "neighbours": 2, "spins": "opposed", "J_meV": -0.16}, {"pair": "Fe–Fe", "distance_Å": 8.95, "neighbours": 2, "spins": "parallel", "J_meV": 0.0}]}, "structure": {"cell": {"a": 12.906, "b": 9.512, "c": 9.356}, "sites": [["Li", "8d", 0.1894, 0.2235, 0.2359], ["Fe", "8d", 0.1239, 0.253, 0.5373], ["Mo", "4c", 0, 0.4645, 0.25], ["Mo", "8d", 0.1428, 0.0947, 0.8997], ["O", "8d", 0.0133, 0.1363, 0.9295], ["O", "8d", 0.0639, 0.429, 0.6246], ["O", "8d", 0.0935, 0.3541, 0.3327], ["O", "8d", 0.164, 0.0914, 0.3949], ["O", "8d", 0.1811, 0.1699, 0.735], ["O", "8d", 0.2172, 0.1696, 0.04]], "relaxed_in": "r²SCAN+U (U = 2.5 eV on Fe and 2.7 eV on Mo)", "starting_structure": "a measured one from the Crystallography Open Database"}, "ground_state": {"method": "r²SCAN+U", "program": "dft", "energy_above_hull_meV_per_atom": 24, "magnetic_order": "antiferromagnetic"}, "notes_on_the_results": {"notes": ["They are fitted to E = −Σ J e·e over pairs of unit vectors, so a positive J favours parallel spins. There are 12 couplings, out to 9.4 Å, which take in those of longer bonds. Of the couplings, 2 are too small to tell from none, and taken as none. The fit misses the energies by 0.00 meV per spin, where those energies span 2.8 meV per spin.", "All of one atom's couplings add up to: Fe +2.60 meV. In such a sum each counts as positive where it favours this order. In the model, parallel spins lie 2.8 meV per spin above this order, with the structure held.", "Cooled in UppASD, the model ends in a spiral or canted state, 0.17 meV per spin below this order. That gain is 11.7% of the cooled state's energy. In that state the Fe–Fe pairs at 5.73 Å that are parallel in this order have a mean cosine of −0.56, and the Fe–Fe pairs at 6.49 Å that are opposed in this order have a mean cosine of −0.72.", "In a classical Monte Carlo (UppASD) the cooled state orders at 5.1 K, against 11 K in mean field. Since that state isn't the collinear order that was calculated, neither of its temperatures is given as a value."]}, "run_times": {"this_property": ["r²SCAN+U single point, 19 runs (spin-polarised): from 16 s (76 atoms, 8 k-points) to 3.1 min (152 atoms, 9 k-points) on 16 vCPUs, summing to 23 min.", "UppASD, classical Heisenberg Monte Carlo temperature scan with the model's ground state (8 spins and 64 couplings per cell, supercells of some thousands of spins): 28 s on 16 vCPUs (AMD EPYC).", "Together these used 6.2 vCPU-hours."]}}